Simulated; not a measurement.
{"formula": "PbSnTe2", "space_group": "R3m", "property": "surface energy and band edges", "of": {"face": "(1 0 -1 4)", "terminations": ["Sn, with Te at 1.01 Å beneath it as cut", "Pb, with Te at 0.27 Å beneath it as cut"]}, "method": {"name": "r²SCAN+rVV10 on a slab, with HSE06 for the band edges that are marked so", "program": "dft", "known_error": "In our tests on ten faces, ionisation energies were on average 0.4 eV off in HSE06 and 0.8 in r²SCAN, and up to 1.1 and 1.7 too low (MgO), and seven faces' affinities 0.3 and 0.4 eV off on average, and up to 0.9 and 1.2; the surface energy is untested."}, "notes": ["Layers, chains or molecules can stay where the learned potential left them, with forces under the limit, so the outer atoms' moves are unsure.", "The cut breaks 7.1 Sn–Te (3.03 to 3.33 Å) and 4.7 Pb–Te (3.10 Å) bonds per nm², besides 2.4 Pb–Te (3.60 Å) contacts, for the two new faces together.", "The slab's two sides differ, so its energy and stress are their means, and any pair of numbers is in the order of the terminations.", "The slab is bare and stoichiometric. A learned potential (PET-OMat) chose its cut and starting positions, from which r²SCAN+rVV10 relaxed it, with its middle held. A reconstruction may have been missed.", "The remaining notes are on the crystal's structure and ground state.", "Without spin–orbit coupling, the gap in r²SCAN+rVV10 of a compound of Pb, Bi or Po can be far wider than the real one, as it is in PbTe and Bi₂Te₃.", "With spin–orbit coupling a gap in r²SCAN+rVV10 is usually too narrow, so it needn't be nearer the real one than the gap without."], "caution": "Some of these results are doubtful; see the notes after them.", "values": {"mean_surface_energy_J_per_m2": 0.41, "ionisation_energy_eV": [4.16, 4.43], "electron_affinity_eV": [3.83, 4.1], "ionisation_energy_hse06_eV": [4.17, 4.5], "electron_affinity_hse06_eV": [3.65, 3.98], "mean_tensile_surface_stress_averaged_over_directions_N_per_m": 0.5, "outer_atoms_move_out_from_slab_middle_A": [{"Sn": -0.25}, {"Pb": -0.52}]}, "structure": {"cell": {"a": 4.42, "c": 24.235}, "sites": [["Pb", "3a", 0, 0, 0], ["Sn", "3a", 0, 0, 0.172], ["Te", "3a", 0, 0, 0.5937], ["Te", "3a", 0, 0, 0.7713]], "relaxed_in": "r²SCAN+rVV10", "starting_structure": "a calculated one from the Alexandria database", "slab": {"atoms": 28, "thickness_A": 22.7, "surface_cell": {"a": 4.42, "b": 9.56, "gamma": 90.0}}}, "ground_state": {"method": "r²SCAN+rVV10", "program": "dft", "energy_above_hull_meV_per_atom": 58, "magnetic_order": "none"}, "notes_on_the_results": {"notes": ["The values leave out spin–orbit coupling, which takes the crystal's gap from 0.33 to 0.00 eV, and can move both band edges. If it inverts the bands, the real face may have states that cross the gap.", "Another cut of this face gives 0.47 J/m², as the mean of its two sides.", "The remaining notes are on the crystal's structure and ground state.", "Another structure of this formula, one from the Materials Project in space group R-3m, lies 53 meV per atom below the crystal."]}, "run_times": {"this_property": ["The learned potential PET-OMat, first guess at the structure, which DFT may not use (4 atoms): 7 s on 4 vCPUs (Intel Xeon).", "The learned potential PET-OMat, screening and relaxations of candidate slabs, 6 runs (at most 128 atoms): from 18 s (1 face) to 3.3 min (12 faces) on 16 vCPUs, summing to 5.7 min.", "r²SCAN+rVV10 single point, 33 runs: from 15 s (12 atoms, 169 k-points, cell with vacuum) to 3.7 min (24 atoms, 91 k-points, cell with vacuum) on 16 vCPUs, summing to 31 min.", "r²SCAN+rVV10 single point, 18 runs: from 10 s (4 atoms, 245 k-points) to 1.7 min (4 atoms, 1,716 k-points) on 4 vCPUs (AMD EPYC), summing to 11 min.", "r²SCAN+rVV10 relaxation in a fixed cell, 9 runs (cell with vacuum): from 34 s (20 atoms, 15 k-points, 7 steps) to 78 s (40 atoms, 10 k-points, 8 steps) on 16 vCPUs (AMD EPYC), summing to 7.2 min.", "r²SCAN+rVV10 single point with band energies, 4 runs (21 k-points, bands at 21 k-points, cell with vacuum): from 43 s (28 atoms) to 1.7 min (40 atoms) on 16 vCPUs, summing to 4.9 min.", "r²SCAN+rVV10 single point with band energies, 2 runs (4 atoms, bands at 1 k-point): 6 s (108 k-points) and 8 s (196 k-points) on 4 vCPUs (AMD EPYC).", "HSE06 single point with band energies (4 atoms, 108 k-points, bands at 9 k-points): 20 s on 16 vCPUs (AMD EPYC).", "HSE06 single point, 4 runs (8 k-points, cell with vacuum): from 7.0 min (20 atoms) to 23 min (28 atoms) on 16 vCPUs (AMD EPYC), summing to 60 min.", "Together these used 30 vCPU-hours.", "These runs were for 13 cuts of its faces together."]}}